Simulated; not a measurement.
{"formula": "Nb12ZnGa3", "space_group": "Pmmm", "property": "orbital make-up of the electronic states", "method": {"name": "r²SCAN, with Löwdin's projections of the states", "program": "our DFT code", "known_error": "In our tests on 61 crystals, our DFT code and VASP agreed within 0.05 eV on a centre and 1 point on a share nine times in ten, but another choice of orbitals often changes a share by 10 to 60% of itself, and typically moves a centre by 0.1 eV, or by 0.3 for an early metal's d and 0.7 for a metal's p."}, "notes": ["Our DFT code projects the states on free atoms' orbitals, made orthogonal by Löwdin's method, and our own script averages over energy, so counts and shares are approximate.", "A shell's centre is the mean energy of the middle 80% of its filled states, over all its element's atoms, and its marks are the means around their 10% and 90% points. Its count includes its share of the bonds, so a formally empty shell has one too.", "In our tests against measurement (in arXiv:1505.05245 and arXiv:2007.11150), r²SCAN put the d states of Zn and Cd 1.6 to 3.2 eV too high.", "Energies are from the Fermi level, and states are counted down to −17 eV. A shell may have gaps between its marks, so its centre is a mean and needn't be a level. Weight in a distant band can pull a mark far out, and the centre too.", "Densities of states are of both spins, and are converged to about 5%, except beside narrow peaks and in dips. Those at the Fermi level are averaged over about 0.1 eV, so beside a steep edge they take in its tail.", "The rest of the states lies in shells that aren't named, such as most elements' outer s, or in no orbital, as between the atoms. Most metals' empty p shells aren't projected on, so their neighbours' counts and shares take in part of that weight."], "structure": {"cell": {"a": 5.158, "b": 5.158, "c": 10.315}, "sites": [["Nb", "2i", 0.2521, 0, 0], ["Nb", "2j", 0.2488, 0, 0.5], ["Nb", "2r", 0, 0.5, 0.1235], ["Nb", "2r", 0, 0.5, 0.3739], ["Nb", "4v", 0.5, 0.2502, 0.2496], ["Zn", "1f", 0.5, 0.5, 0], ["Ga", "1h", 0.5, 0.5, 0.5], ["Ga", "2q", 0, 0, 0.2507]], "relaxed_in": "r²SCAN", "starting_structure": "a calculated one from the Alexandria database"}, "values": {"filled_shells": {"Nb 4d": {"electrons_per_atom": 4.3, "centre_eV": -1.92, "lower_mark_eV": -4.1, "upper_mark_eV": -0.3}, "Zn 3d": {"electrons_per_atom": 9.9, "centre_eV": -7.12, "lower_mark_eV": -7.2, "upper_mark_eV": -7.1}, "Ga 4s": {"electrons_per_atom": 1.0, "centre_eV": -7.11, "lower_mark_eV": -7.9, "upper_mark_eV": -4.0}, "Ga 4p": {"electrons_per_atom": 2.3, "centre_eV": -2.74, "lower_mark_eV": -4.3, "upper_mark_eV": -0.8}}, "states_at_the_fermi_level_per_eV_per_atom": 1.3, "mean_states_per_eV_per_atom_in_ranges_from_the_fermi_level": {"−1.5 to 0 eV": 0.89, "−0.3 to 0 eV": 1.04, "0 to 0.3 eV": 1.56, "0 to 1.5 eV": 0.62}, "shares_at_the_fermi_level_percent": {"Nb 4d": 84, "Ga 4p": 6, "Ga 4s": 1, "the rest": 9}, "states_at_the_fermi_level_per_eV_per_atom_of_its_element": {"Nb 4d": 1.47, "Zn 3d": 0.048, "Ga 4s": 0.044, "Ga 4p": 0.41}}, "ground_state": {"method": "r²SCAN", "program": "our DFT code", "energy_above_hull_meV_per_atom": 52, "magnetic_order": "none"}, "notes_on_the_results": {"notes": ["Within 1.5 eV of the Fermi level the density of states, per eV and atom and averaged over about 0.1 eV, is highest (1.67) at +0.10 eV. It stays above half of that from −0.62 to +0.33 eV. Within 1.5 eV of the Fermi level it is lowest (0.27) at +0.65 eV."]}, "run_times": {"this_property": ["Our DFT code, r²SCAN single point with density of states (16 atoms, 196 k-points, 1,183-point k-mesh for the density of states): 50 s on 16 vCPUs (AMD EPYC)."]}}